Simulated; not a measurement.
{"title": "HBr splitting its H–Br bond, from starts over Hf and O, on bare monoclinic HfO₂(-111)", "sort": "an etchant's dissociation", "process": "chemical etching, by neutral molecules or atoms in a vacuum, with no ions, light or solvent", "equation": "the surface + HBr(g) → Br (on 1 Hf) + H (on 1 O)", "notation": "A star marks an atom that is bound to the rest of the solid, a dot a dangling bond, and (g) one molecule or atom in the gas.", "surface": "bare monoclinic HfO₂(-111).", "molecules": ["HBr, hydrogen bromide"], "series": [{"series": "A molecule parts over two of the surface's atoms (the proton's relay: none; the surface: bare monoclinic HfO₂(-111); the atoms to which its halves are drawn: Hf and O)", "what_changes": "the etchant", "here": "HBr"}, {"series": "A molecule parts over two of the surface's atoms (the etchant: HBr; the proton's relay: none; the atoms to which its halves are drawn: a cation and O)", "what_changes": "the surface and its site", "here": "bare monoclinic HfO₂(-111); Hf and O"}, {"series": "A molecule parts over two of the surface's atoms (the etchant: HBr; the proton's relay: none; the surface: bare monoclinic HfO₂(-111); the atoms to which its halves are drawn: Hf and O; the earlier steps' gas: HBr)", "what_changes": "the number of earlier steps on that atom", "here": "0"}], "method": {"slab": "The slab was cut from the bulk crystal, with 3 trilayers, of which the lowest is held. Its back is bare and relaxed. For this record DFT relaxed all but the 36 held atoms of the slab's 108 (Hf₃₆O₇₂), in a periodic cell of 11.87 by 12.09 Å at 114° (1.31 nm²) that is 25 Å high.", "dft": "Plane-wave PAW DFT, with a cutoff of 540 eV (around which the plane waves fade out), the Γ point alone, Gaussian smearing of 0.01 eV and a dipole correction. Each gas is one molecule in a box, at the same cutoff. Structures were converged on r²SCAN+rVV10's own forces, to 0.03 eV/Å unless a doubt says otherwise, by our optimiser, in which a learned potential only chooses the next point. Each energy is then a single point with a search for lower electronic states, magnetic ones included. The values in HSE06-D3(BJ), rev-vdW-DF2, RPBE and ωB97M-V are such single points on r²SCAN+rVV10's structures, and not those methods' own minima or saddles. RPBE has no dispersion term, so can put a state that dispersion binds, as it does a large adsorbed molecule, far too high.", "search": "Paths were searched with the potential PET-MAD (PET-MAD-S 1.6, learned from r²SCAN without spin), with D3(BJ) added. From 15 choices of reacting atoms it relaxed 80 poses with the bonds half made, tried to climb from 16 of them to saddles, and drove the bonds from 10 other starts, and found 10 paths, repeats included. The choices were of these sorts: over two bonded atoms; over two atoms that aren't bonded. One of the lowest paths was then tried in DFT. A lower path, or another reaction altogether, may exist. Any barrier between the gas and the path's start wasn't searched for in DFT. Beside those counts, a second search from 39 new starts, with another learned potential, offered DFT no further path.", "zero_point_terms": "They are harmonic, from the vibrations of 12 atoms at and around the reacting bonds, with all the others held."}, "known_errors": ["This sort of step hasn't been checked against measurements. Where 17 saddles from the same search were set against experiments, mostly for small molecules on silicon and metals, r²SCAN+rVV10's energy from the gas was off by 0.38 eV on average (70% of their mean size), and too low in 16.", "In a random 44 steps with a whole barrier, a harder search from another seed moved that by a mean 0.04 eV (3%), and lowered no highest saddle by over 0.05 eV, but in two it found only a barrier 0.3 or 0.5 eV (5 or 48%) higher. Of eight with a partial or stray path, it lowered one by 1.05 eV (75% of those barriers' mean). Of 11 with no barrier, it gave a saddle in one. ", "Energies are electronic ones, extrapolated to no smearing, with no zero-point, thermal or entropy terms and no spin–orbit coupling. They hold for this slab and coverage, and the slab's size wasn't varied for this case."], "reacting_bonds": {"mechanism_searched": "The molecule's Br is drawn towards Hf, but may end elsewhere. Its H is drawn towards O, but may end elsewhere.", "site_and_mechanism": "over two atoms that aren't bonded", "bonds_to_break": ["Br109–H110"], "pairs_that_the_search_drew_together": ["Hf88–Br109", "O106–H110"]}, "outcome": "No barrier was found along this path. DFT followed it downhill to the reacted state. It starts 0.29 eV below the reactants apart, with the gas's nearest atom 2.5 Å from one of the surface's.", "values": [{"quantity": "barrier from the path's start to its end", "definition": "No saddle was found, in r²SCAN+rVV10. The other methods didn't test that.", "eV": {"r²SCAN+rVV10": 0.0}}, {"quantity": "reaction energy", "definition": "The energy of the path's end less that of the reactants apart. It's negative where the step releases energy. The product is the minimum in which this path ends, and may not be the lowest.", "eV": {"r²SCAN+rVV10": -2.24, "HSE06-D3(BJ)": -2.35, "rev-vdW-DF2": -1.93, "RPBE": -1.31, "ωB97M-V": -2.3}, "agreement": "The slab's 4 methods with dispersion agree on the sign, and span 0.42 eV, or 19% of r²SCAN+rVV10's value. RPBE, without dispersion, has the same sign as r²SCAN+rVV10.", "zero_point_term_to_add_eV": {"r²SCAN+rVV10": 0.15}}], "notes": ["A separate search over sites and conformers found no product of this equation alone that lies more than 0.05 eV below this path's."], "states": {"about": "All of these are r²SCAN+rVV10's, unless a key names another method. An atom's number is its place in the cell, and a bonded neighbour is any atom within about 1.3 times the sum of the covalent radii, which at a saddle can be a mere contact. Energies count from the surface before the step, with any arriving gas far away. Stiff vibrations are the harmonic ones above 1300 cm⁻¹, of the atoms around the reacting bonds alone. A slab's gap and edges are those of the whole thin slab at its k-points, surface states and underside included, so they aren't the material's own. Where a molecule has no bound empty level, its LUMO is a state of its box. The dipole is the whole cell's, and is positive where its positive end is on top.", "in_order": [{"state": "the surface before the step", "is": "a minimum", "bonded_neighbours_Å": {"Hf88": "O96 2.05, O67 2.09, O77 2.10, O101 2.11, O79 2.11, O86 2.13", "O106": "Hf82 1.97, Hf99 1.97"}, "bader_charges_e": {"Hf88": 2.69, "O106": -1.25}, "gap_eV": {"r²SCAN+rVV10": 4.56, "HSE06-D3(BJ)": 5.67}, "band_edges_from_the_vacuum_eV": {"r²SCAN+rVV10": {"highest_filled": -6.86, "lowest_empty": -2.3}, "HSE06-D3(BJ)": {"highest_filled": -7.54, "lowest_empty": -1.87}}, "dipole_e_Å": 0.0}, {"state": "the arriving gas", "is": "a molecule of HBr", "lengths_Å": {"Br109–H110": 1.42}, "stiff_vibrations_per_cm": [2637], "bonded_neighbours_Å": {"Br109": "H110 1.42", "H110": "Br109 1.42"}, "bader_charges_e": {"Br109": -0.13, "H110": 0.13}, "homo_lumo_gap_eV": {"r²SCAN+rVV10": 6.8, "HSE06-D3(BJ)": 7.31}}, {"state": "the path's start", "is": "no minimum, but the point from which DFT's free relaxation began, as the potential's search placed it", "energy_eV": -0.29, "lengths_Å": {"Br109–H110": 1.43, "Hf88–Br109": 4.69, "O106–H110": 2.54}}, {"state": "the path's end", "is": "a minimum", "energy_eV": -2.24, "lengths_Å": {"Br109–H110": 2.5, "Hf88–Br109": 2.66, "O106–H110": 0.97}, "stiff_vibrations_per_cm": [3574], "bonded_neighbours_Å": {"Hf88": "O96 2.09, O77 2.12, O79 2.13, O86 2.15, O101 2.17, O67 2.25, Br109 2.66", "O106": "H110 0.97, Hf99 2.13, Hf82 2.18", "Br109": "Hf88 2.66", "H110": "O106 0.97"}, "bader_charges_e": {"Hf88": 2.67, "O106": -1.31, "Br109": -0.69, "H110": 0.6, "sum over the atoms from the gas": -0.09}, "gap_eV": {"r²SCAN+rVV10": 4.18, "HSE06-D3(BJ)": 5.13}, "dipole_e_Å": -0.26}]}, "structures": {"about": "Positions in Å of the reacting groups and the atoms that hold them, with the vacuum along +z. The minima and saddles are r²SCAN+rVV10's. The slab is periodic in its plane, so two bonded atoms may be printed a cell apart.", "the path's start": "O67 1.62 5.60 11.28; O77 3.22 7.25 12.62; O79 2.43 3.68 12.84; Hf82 1.41 1.78 13.36; O86 0.88 7.47 13.65; Hf88 2.01 5.68 13.34; O96 0.09 5.15 13.82; Hf99 -1.19 3.47 13.88; O101 3.87 5.28 14.22; O106 0.34 2.62 14.80; Br109 1.48 4.66 17.89; H110 1.05 3.60 17.03", "the path's end": "O67 1.63 5.59 11.26; O77 3.20 7.23 12.67; O79 2.40 3.67 12.86; Hf82 1.50 1.71 13.24; O86 0.83 7.46 13.55; Hf88 2.01 5.67 13.48; O96 0.00 5.07 13.53; Hf99 -1.27 3.50 13.79; O101 4.05 5.23 14.05; O106 0.38 2.66 14.85; Br109 1.72 5.52 16.12; H110 0.86 3.28 15.43"}, "run_times": ["search for the step's paths with the learned potential PET-MAD and D3(BJ) (110 atoms): 649 s on 16 vCPUs (AMD EPYC).", "starts for a second search with the learned potential PET-MAD and D3(BJ) (110 atoms): 203 s on 8 vCPUs (Intel Xeon).", "searches for saddles and their ends with a learned potential, and not DFT (110 atoms): 16 s on one shared H100.", "r²SCAN+rVV10 relaxation, with the learned potential PET-MAD choosing the steps, 4 runs (108 to 110 atoms): 38 to 78 s each on 16 vCPUs (AMD EPYC, Intel Xeon).", "r²SCAN+rVV10 single point, with a search for lower electronic states, 6 runs (108 to 110 atoms): 95 to 165 s each on 16 vCPUs (AMD EPYC, Intel Xeon).", "r²SCAN+rVV10 relaxation of a molecule in the DFT code, with the learned potential PET-MAD choosing the steps (2 atoms): 13 s on 8 vCPUs (AMD EPYC).", "r²SCAN+rVV10 single point of a molecule in the DFT code, with a search for lower electronic states (2 atoms): 16 s on 8 vCPUs (AMD EPYC).", "r²SCAN+rVV10 search for saddles and their ends in the DFT code, with the learned potential PET-MAD choosing the steps (110 atoms): 208 s on 16 vCPUs (AMD EPYC).", "search for the lowest product with the learned potential PET-MAD and D3(BJ) (110 atoms): 327 s on 16 vCPUs (AMD EPYC).", "rev-vdW-DF2 single point of a molecule in the DFT code, with a search for lower electronic states (2 atoms): 11 s on 8 vCPUs (AMD EPYC).", "RPBE single point of a molecule in the DFT code, with a search for lower electronic states (2 atoms): 6 s on 8 vCPUs (AMD EPYC).", "HSE06-D3(BJ) single point of a molecule in the DFT code, with a search for lower electronic states (2 atoms): 13 s on 8 vCPUs (AMD EPYC).", "ωB97M-V single point of a molecule in the DFT code, with a search for lower electronic states (2 atoms): 33 s on 8 vCPUs (AMD EPYC).", "rev-vdW-DF2 single point, with a search for lower electronic states, 2 runs (108 to 110 atoms): 42 to 45 s each on 16 vCPUs (AMD EPYC).", "RPBE single point, with a search for lower electronic states, 2 runs (108 to 110 atoms): 33 to 43 s each on 16 vCPUs (AMD EPYC).", "HSE06-D3(BJ) single point, with a search for lower electronic states, 2 runs (108 to 110 atoms): 18 s each on one H200.", "ωB97M-V single point, with a search for lower electronic states (108 atoms): 49 s on one H200.", "ωB97M-V single point, with a search for lower electronic states (110 atoms): 52 s on one H100.", "r²SCAN+rVV10 force constants by finite differences in the DFT code, 2 runs (108 to 110 atoms): 425 to 591 s each on 16 vCPUs (AMD EPYC).", "r²SCAN+rVV10 force constants by finite differences in the DFT code (2 atoms): 20 s on 8 vCPUs (AMD EPYC)."]}